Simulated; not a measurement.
{"formula": "Tb2ReC2", "space_group": "Pnma", "property": "electric field gradients and quadrupole couplings", "method": {"name": "r²SCAN", "program": "our DFT code", "known_error": "In our tests on 74 crystals, 83 quadrupole couplings of various elements lay typically 10% from the measured ones, and within 25% four times in five, though small ones can be far off."}, "notes": ["The gradients are for atoms at rest. Vzz is the tensor's principal value of largest size. A coupling is the size of eQVzz/h, for the isotope's tabulated quadrupole moment Q (Stone, IAEA, INDC(NDS)-0833, 2021). A site's number counts its element's sites in the structure's order. The gradients are calculated with harder PAW data than usual, which can change the gradients at elements other than Re by about a tenth.", "Spin–orbit coupling is left out, which can move the gradients at and beside Re. In our tests it moved some heavy elements' by next to nothing, and Bi's in Bi₂Se₃ by over half.", "In our tests on five metals of lanthanides with 4f in the core, each relaxed in both codes, our DFT code's and VASP's gradients at atoms other than the lanthanide and Pt differed by up to a quarter, and small ones and their asymmetries by more.", "Any hyperfine field from the 4f moments of Tb is left out.", "The remaining notes are on the crystal's structure and ground state.", "Tb is calculated as trivalent, with its 4f electrons held in the core, so their moment and levels are left out. Its PAW file is pslibrary's, regenerated with an added f projector that was set by agreement with VASP.", "The ground state's values with spin–orbit coupling are our DFT code's without it, plus the changes that VASP finds in r²SCAN, since our DFT code can't add it with our PAW files that hold 4f electrons in the core."], "caution": "Some of these results are doubtful; see the notes after them.", "values": {"sites": {"Tb1": {"Vzz_1e21_V_per_m2": null}, "Tb2": {"Vzz_1e21_V_per_m2": null}, "Re": {"Vzz_1e21_V_per_m2": -44.8, "asymmetry": 0.76, "Vzz_axis": "at 22° to its shortest bond (to C)", "isotope": "187Re", "quadrupole_coupling_size_MHz": 2100, "highest_NQR_line_MHz": 578}, "C1": {"Vzz_1e21_V_per_m2": -2.6, "asymmetry": 0.45}, "C2": {"Vzz_1e21_V_per_m2": -2.87, "asymmetry": 0.8}}}, "structure": {"cell": {"a": 6.572, "b": 5.142, "c": 9.898}, "sites": [["Tb", "4c", 0.0314, 0.25, 0.2152], ["Tb", "4c", 0.1816, 0.25, 0.5551], ["Re", "4c", 0.2231, 0.25, 0.8638], ["C", "4c", 0.3194, 0.25, 0.0457], ["C", "4c", 0.4564, 0.25, 0.7411]], "relaxed_in": "r²SCAN", "starting_structure": "a calculated one from the Materials Project"}, "ground_state": {"method": "r²SCAN", "program": "our DFT code", "energy_above_hull_meV_per_atom": 0, "magnetic_order_without_4f_moments": "none"}, "notes_on_the_results": {"notes": ["In 10²¹ V/m², Vzz comes out as +19.6 (asymmetry 0.72) at Tb1 and +8.71 (asymmetry 0.27) at Tb2. That isn't given as a value, since the 4f electrons are frozen as a round shell, which leaves out their own gradient.", "By Löwdin's projections, Re's d orbitals hold 5.71 electrons, and dxy + dx²−y² − (dxz + dyz)/2 − dz² is +0.26, with z along the axis of Vzz. These counts move charge from anions to cations, so they compare only between sites with like neighbours, and to about 0.03 electron. A positive imbalance makes Vzz more positive, but uneven p orbitals, which aren't counted, often outweigh it.", "At C1 and C2, a coarser mesh of k-points may change the gradient by up to a quarter, or by 0.04 × 10²¹ V/m² where it is small.", "Where the asymmetry is near 1, Vzz's sign and axis say little."]}, "run_times": {"this_property": ["Our DFT code, r²SCAN single point with electric field gradients, 2 runs (20 atoms, 800 eV cutoff): 35 s (280 k-points) and 60 s (600 k-points) on 16 vCPUs (AMD EPYC).", "Our DFT code, r²SCAN single point (20 atoms, 280 k-points): 21 s on 16 vCPUs (AMD EPYC).", "Together these used 31 vCPU-minutes."]}}